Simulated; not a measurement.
{"material": "amorphous Ti₅₈La₂₂Ge₂₀ oxide", "family": "optical oxide films and glasses", "design": {"base": "Ti", "second": "La", "second_percent": 22, "third": "Ge", "third_percent": 20, "fourth": null, "fourth_percent": 0}, "nominal_atomic_percent": {"Ge": 6.92, "La": 7.61, "O": 65.4, "Ti": 20.07}, "method": "The learned potential PET-MAD-S 1.6 cooled 6 melts of about 101 atoms (starting temperature 3000 to 3300 K) at 65 to 73 K/ps, with its pressure corrected to DFT's, to 45% of their starting temperature, and then to 300 K in a few ps. r²SCAN+rVV10 then relaxed each glass's atoms and volume at 0 K. Springs kept the hot anions from pairing. So fast a quench leaves more disorder than a real glass has, and the composition may really crystallise or unmix. VASP then calculated the cells in r²SCAN+rVV10 at one k-point, without spin. A cell counts as relaxed if no force is over 0.15 eV/Å. A learned potential proposes how the ions follow a strain or a field, and directions in which it slides are pinned. That can leave one cell's modulus a fifth too high. The moduli are Voigt's averages, an upper bound. Neighbours are counted within 1.32 times the cation's usual distance to its three nearest anions, and their means are over the cations. The mean bond length averages each kind of bond's median. The formation energy is from the elements' crystals and molecules, whose runs had their own cutoff and k-meshes, with no correction. The electrons' responses are plain r²SCAN's. The spectrum is of independent electrons on a finer mesh, with the empty bands raised by HSE06's shift. Tauc's line is fitted where α is 30,000 to 200,000 per cm, and no gap is given where it ends well below the cells' lowest transitions. The index is at 633 nm, from ε∞ in a finite field, with that spectrum's dispersion.", "check_against_measurements": {"summary": "Against measurements on dense films and bulk glasses of oxides and oxynitrides, this method's mean error, and its root-mean-square error in a change, were: density 1% low and 5% (45 cases); Young's modulus 18% low and 21% (29 cases); index 1% high and 3% (34 cases); dielectric constant κ 3% low and 37% (76 cases); Tauc gap 13% low and 23% (31 cases, and 1 with no value). Over amorphous materials of all sorts, they were 1% high and 2% for 50 bond lengths, and 1% high and 13% for 53 coordination numbers. No formation energy or thermal conductivity was compared.", "properties": {"density": {"bar": "met", "least_change_taken_as_resolved": "12%"}, "Young's modulus": {"bar": "missed, with an error in a change of 21% (23% among films), against a bar of 11% and 64% for predicting no change", "least_change_taken_as_resolved": "26%"}, "refractive index": {"bar": "missed, with an error in a change of 4.1% among films, against a bar of 3.5% and 19% for predicting no change", "least_change_taken_as_resolved": "7%"}, "dielectric constant κ": {"bar": "missed, with an error in a change of 37% (45% among films), against a bar of 15% and 90% for predicting no change", "least_change_taken_as_resolved": "57%"}, "Tauc gap": {"bar": "missed, with an error in a change of 23%, against a bar of 9% and 39% for predicting no change", "least_change_taken_as_resolved": "26%"}, "mean bond length": {"bar": "missed, with an error in a change of 2.7% among films, against a bar of 2% and 22% for predicting no change", "least_change_taken_as_resolved": "4%"}, "mean coordination number": {"bar": "missed, with an error in a change of 13% (15% among films), against a bar of 10% and 69% for predicting no change", "least_change_taken_as_resolved": "17%"}}}, "density_g_per_cm3": {"mean": 4.672, "standard_error": 0.017, "cells": 6}, "youngs_modulus_gpa": {"mean": 100.525, "standard_error": 6.1, "cells": 6}, "refractive_index": {"mean": 2.158, "standard_error": 0.011, "cells": 4}, "static_dielectric_constant": {"mean": 21.701, "standard_error": 0.734, "cells": 4}, "tauc_gap_ev": {"mean": 4.318, "standard_error": 0.037, "cells": 4}, "mean_coordination": {"mean": 5.805, "standard_error": 0.06, "cells": 6}, "mean_bond_length_angstrom": {"mean": 2.083, "standard_error": 0.006, "cells": 6}, "formation_energy_ev_per_atom": {"mean": -3.126, "standard_error": 0.008, "cells": 6}, "reuss_lower_bound_on_youngs_modulus_gpa": 91.918, "neighbours": {"Ge": {"O": {"number": 4.452, "median_distance_angstrom": 1.778}}, "La": {"O": {"number": 8.043, "median_distance_angstrom": 2.518}}, "O": {"Ge": {"number": 0.471, "median_distance_angstrom": 1.778}, "La": {"number": 0.932, "median_distance_angstrom": 2.518}, "Ti": {"number": 1.668, "median_distance_angstrom": 1.926}}, "Ti": {"O": {"number": 5.426, "median_distance_angstrom": 1.926}}}, "spectrum": {"note": "Near and below the gap it includes the defect states that so fast a quench leaves.", "photon_energy_ev": [3.3, 3.8, 4.3, 4.8, 5.3, 5.8, 6.3, 6.8, 7.3], "epsilon_2": [0.0, 0.0, 0.024, 0.746, 2.618, 4.335, 4.863, 4.774, 4.703]}, "notes_on_the_results": {"remarks": ["HSE06's highest filled and lowest empty levels at Γ, which may be a defect's, lie 4.49, 4.48, 4.07, 4.34 eV apart in the cells. It puts the six levels on each side of the gap 1.21 eV further apart, on average, than r²SCAN does.", "Tauc's line is fitted to the cells' mean r²SCAN spectrum of independent electrons, raised by that much, where α is 30,000 to 200,000 cm⁻¹. α first reaches 10,000 cm⁻¹ at 4.50 eV and 100,000 cm⁻¹ at 4.95 eV.", "The cells' own indices are 2.148, 2.135, 2.187, 2.164, and those cells' mean density is 4.678 g/cm³."]}, "run_times": ["melt and quench on the learned potential PET-MAD-S 1.6 (with VASP's single points, to correct its pressure), 6 runs (96 to 104 atoms): 8,618 to 12,144 s each on 4 vCPUs (AMD EPYC).", "r²SCAN+rVV10 relaxation in VASP, 6 runs (96 to 104 atoms): 813 to 2,194 s each on 16 vCPUs (AMD EPYC, Intel Xeon).", "r²SCAN response to a field in VASP, 4 runs (101 to 104 atoms): 1,683 to 4,493 s each on 16 vCPUs (AMD EPYC, Intel Xeon).", "r²SCAN+rVV10 force constants in VASP, 4 runs (101 to 104 atoms): 1,426 to 2,456 s each on 16 vCPUs (AMD EPYC).", "r²SCAN+rVV10 elastic constants in VASP, 6 runs (96 to 104 atoms): 2,284 to 3,742 s each on 16 vCPUs (AMD EPYC).", "HSE06 levels in VASP, 4 runs (101 to 104 atoms): 252 to 479 s each on 16 vCPUs (AMD EPYC, Intel Xeon).", "r²SCAN optical spectrum in VASP, 4 runs (101 to 104 atoms): 757 to 1,482 s each on 16 vCPUs (AMD EPYC)."]}